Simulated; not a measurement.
{"formula": "NaLaTe2O6", "space_group": "C2/c", "property": "Bader charges", "method": {"name": "r²SCAN, with Bader's analysis of the density", "program": "our DFT code", "known_error": "In our tests on over 100 crystals, our DFT code's and VASP's mean charges of an element differed by 0.01 e in the median, and by about 0.3 e at most, in perchlorates, where our DFT code's match a calculation with all the electrons."}, "notes": ["A Bader charge is not an oxidation state: in a salt it's usually smaller, and in an alloy it also counts how the atoms share the space.", "Our own script averages the atoms' charges, and gives any maximum of the density on a bond between two like atoms of a non-metal or metalloid to those atoms.", "The values leave out spin–orbit coupling.", "The remaining notes are on the crystal's structure and ground state.", "The gap in r²SCAN is typically 20 to 30% too narrow, by our tests."], "values": {"mean_charges_e": {"Na": 0.88, "La": 2.25, "Te": 2.33, "O": -1.3}, "mean_basin_volumes_Å3": {"Na": 8.6, "La": 18.6, "Te": 18.0, "O": 14.6}}, "structure": {"cell": {"a": 11.322, "b": 8.611, "c": 7.443, "beta": 123.88}, "sites": [["Na", "4e", 0, 0.2174, 0.25], ["La", "4e", 0, 0.8193, 0.25], ["Te", "8f", 0.1915, 0.4849, 0.2281], ["O", "8f", 0.0885, 0.3368, 0.5712], ["O", "8f", 0.1222, 0.0566, 0.1526], ["O", "8f", 0.1927, 0.3892, 0.9875]], "relaxed_in": "r²SCAN", "starting_structure": "a calculated one from the Alexandria database"}, "ground_state": {"method": "r²SCAN", "program": "our DFT code", "energy_above_hull_meV_per_atom": 29, "magnetic_order": "none"}, "run_times": {"this_property": ["Our DFT code, r²SCAN single point with Bader charges (20 atoms, 120 k-points): 17 s on 16 vCPUs (Intel Xeon)."]}}